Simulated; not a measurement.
{"formula": "C7H10O6", "space_group": "P2_1", "property": "electric field gradients and quadrupole couplings", "method": {"name": "r²SCAN+rVV10", "program": "dft", "known_error": "In our tests on 74 crystals, 83 quadrupole couplings of various elements lay typically 10% from the measured ones, and within 25% four times in five, though small ones can be far off."}, "notes": ["The gradients are for atoms at rest. Vzz is the tensor's principal value of largest size. A coupling is the size of eQVzz/h, for the isotope's tabulated quadrupole moment Q (Stone, IAEA, INDC(NDS)-0833, 2021). A site's number counts its element's sites in the structure's order.", "Our tests had no ²H. Where water or a CH₃, NH₃ or NH₄ group turns, a measured coupling is an average, and can be far smaller.", "The remaining notes are on the crystal's structure and ground state.", "In a crystal of molecules, the gap in r²SCAN+rVV10 was typically 35 to 45% narrower than by G₀W₀ in our tests."], "caution": "Some of these results are doubtful; see the notes after them.", "values": {"sites": {"C1": {"Vzz_1e21_V_per_m2": 4.42, "asymmetry": 0.28}, "C2": {"Vzz_1e21_V_per_m2": 5.02, "asymmetry": 0.22}, "C3": {"Vzz_1e21_V_per_m2": -3.93, "asymmetry": 0.86}, "C4": {"Vzz_1e21_V_per_m2": 3.65, "asymmetry": 0.38}, "C5": {"Vzz_1e21_V_per_m2": 1.06, "asymmetry": 0.7}, "C6": {"Vzz_1e21_V_per_m2": 3.84, "asymmetry": 0.97}, "C7": {"Vzz_1e21_V_per_m2": 3.01, "asymmetry": 0.48}, "H1": {"Vzz_1e21_V_per_m2": 2.67, "asymmetry": 0.04, "isotope": "2H", "quadrupole_coupling_size_MHz": 0.184, "highest_NQR_line_MHz": 0.14}, "H2": {"Vzz_1e21_V_per_m2": 2.64, "asymmetry": 0.06, "isotope": "2H", "quadrupole_coupling_size_MHz": 0.182, "highest_NQR_line_MHz": 0.14}, "H3": {"Vzz_1e21_V_per_m2": 2.67, "asymmetry": 0.07, "isotope": "2H", "quadrupole_coupling_size_MHz": 0.185, "highest_NQR_line_MHz": 0.142}, "H4": {"Vzz_1e21_V_per_m2": 2.65, "asymmetry": 0.07, "isotope": "2H", "quadrupole_coupling_size_MHz": 0.183, "highest_NQR_line_MHz": 0.141}, "H5": {"Vzz_1e21_V_per_m2": 3.49, "asymmetry": 0.12, "isotope": "2H", "quadrupole_coupling_size_MHz": 0.241, "highest_NQR_line_MHz": 0.188}, "H6": {"Vzz_1e21_V_per_m2": 2.76, "asymmetry": 0.03, "isotope": "2H", "quadrupole_coupling_size_MHz": 0.191, "highest_NQR_line_MHz": 0.144}, "H7": {"Vzz_1e21_V_per_m2": 2.77, "asymmetry": 0.01, "isotope": "2H", "quadrupole_coupling_size_MHz": 0.192, "highest_NQR_line_MHz": 0.144}, "H8": {"Vzz_1e21_V_per_m2": 3.22, "asymmetry": 0.16, "isotope": "2H", "quadrupole_coupling_size_MHz": 0.222, "highest_NQR_line_MHz": 0.176}, "H9": {"Vzz_1e21_V_per_m2": 2.79, "asymmetry": 0.03, "isotope": "2H", "quadrupole_coupling_size_MHz": 0.193, "highest_NQR_line_MHz": 0.146}, "H10": {"Vzz_1e21_V_per_m2": 2.52, "asymmetry": 0.06, "isotope": "2H", "quadrupole_coupling_size_MHz": 0.174, "highest_NQR_line_MHz": 0.133}, "O1": {"Vzz_1e21_V_per_m2": -14.7, "asymmetry": 0.02, "Vzz_axis": "at 88° to its shortest bond (to C)", "isotope": "17O", "quadrupole_coupling_size_MHz": 9.13, "highest_NQR_line_MHz": 2.74}, "O2": {"Vzz_1e21_V_per_m2": 15.8, "asymmetry": 0.49, "Vzz_axis": "at 35° to its shortest bond (to C)", "isotope": "17O", "quadrupole_coupling_size_MHz": 9.79, "highest_NQR_line_MHz": 2.82}, "O3": {"Vzz_1e21_V_per_m2": -15.5, "asymmetry": 0.97, "isotope": "17O", "quadrupole_coupling_size_MHz": 9.57, "highest_NQR_line_MHz": 2.54}, "O4": {"Vzz_1e21_V_per_m2": 13.9, "asymmetry": 0.4, "Vzz_axis": "at 36° to its shortest bond (to C)", "isotope": "17O", "quadrupole_coupling_size_MHz": 8.62, "highest_NQR_line_MHz": 2.51}, "O5": {"Vzz_1e21_V_per_m2": 16.6, "asymmetry": 0.92, "Vzz_axis": "at 49° to the line to its nearest atom, an H", "isotope": "17O", "quadrupole_coupling_size_MHz": 10.3, "highest_NQR_line_MHz": 2.75}, "O6": {"Vzz_1e21_V_per_m2": -13.9, "asymmetry": 0.11, "Vzz_axis": "at 88° to its shortest bond (to C)", "isotope": "17O", "quadrupole_coupling_size_MHz": 8.62, "highest_NQR_line_MHz": 2.58}}}, "structure": {"cell": {"a": 6.515, "b": 5.232, "c": 11.055, "beta": 85.73}, "sites": [["C", "2a", -0.0215, 0, 0.2761], ["C", "2a", 0.1059, 0.3627, 0.8285], ["C", "2a", 0.1364, 0.824, 0.5865], ["C", "2a", 0.233, 0.5224, 0.911], ["C", "2a", 0.3194, 0.9264, 0.5132], ["C", "2a", 0.4385, 0.2097, 0.8028], ["C", "2a", 0.4549, 0.4725, 0.8591], ["H", "2a", 0.0202, 0.7688, 0.1189], ["H", "2a", 0.0503, 0.8632, 0.3343], ["H", "2a", 0.0919, 0.1417, 0.2424], ["H", "2a", 0.1907, 0.7239, 0.9096], ["H", "2a", 0.2789, 0.5214, 0.0857], ["H", "2a", 0.2856, 0.118, 0.4823], ["H", "2a", 0.3497, 0.8013, 0.4347], ["H", "2a", 0.3292, 0.1361, 0.0528], ["H", "2a", 0.4549, 0.9238, 0.5653], ["H", "2a", 0.4924, 0.6081, 0.7849], ["O", "2a", 0.0377, 0.404, 0.4137], ["O", "2a", 0.1885, 0.6239, 0.6553], ["O", "2a", 0.1998, 0.421, 1.0305], ["O", "2a", 0.2441, 0.1565, 0.7827], ["O", "2a", 0.3948, 0.9673, 0.0568], ["O", "2a", 0.4222, 0.5603, 0.221]], "relaxed_in": "r²SCAN+rVV10", "starting_structure": "a measured one from the Crystallography Open Database"}, "ground_state": {"method": "r²SCAN+rVV10", "program": "dft", "energy_above_hull_meV_per_atom": 199, "magnetic_order": "none"}, "notes_on_the_results": {"notes": ["By Löwdin's projections, O2's p orbital along the axis of Vzz holds 1.27 electrons, and the two across it 1.72 each on average; O3's p orbital along the axis of Vzz holds 1.88 electrons, and the two across it 1.50 each on average; O5's p orbital along the axis of Vzz holds 1.32 electrons, and the two across it 1.80 each on average. These counts move charge from anions to cations, so they compare only between sites with like neighbours, and to about 0.03 electron. In our tests such counts followed large changes of a gradient, but not always those of about 10%.", "Where the asymmetry is near 1, Vzz's sign and axis say little.", "The remaining notes are on the crystal's structure and ground state.", "The crystal's relaxation moved far from the starting structure.", "Its volume ends 10% smaller and its cell's c ends 16% shorter than in the measured structure from which it began. The calculation leaves out thermal and zero-point expansion."]}, "run_times": {"this_property": ["r²SCAN+rVV10 single point with electric field gradients (46 atoms, 108 k-points): 34 s on 16 vCPUs (Intel Xeon).", "r²SCAN+rVV10 single point (46 atoms, 108 k-points): 20 s on 16 vCPUs (AMD EPYC).", "Together these used 14 vCPU-minutes."]}}